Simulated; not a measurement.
{"formula": "BaTaVO6", "space_group": "P3", "property": "Seebeck coefficient against doping and temperature", "of": {"carriers": "electrons"}, "method": {"name": "Boltzmann equation at a constant relaxation time, on r²SCAN's bands with spin–orbit coupling", "program": "The DFT code and BoltzTraP2 26.3.1", "known_error": "In our only tests with gaps over 1 eV in r²SCAN, on three oxides and TiCoSb, whose gaps reach 2.2 eV, it fell short of all 14 measured coefficients, typically by a third."}, "notes": ["BoltzTraP2 interpolated the bands from 64 k-points that symmetry leaves distinct, and misses further points near the edges by about 2 meV.", "Each mass is that of one parabolic band with as many electrons and the same conductivity or Seebeck coefficient.", "The values without an axis are for grains of all orientations side by side.", "While one sign of carrier conducts, the coefficient depends on how the relaxation time changes with energy, and not on its length. The second set of values has scattering in proportion to the density of states, which in doped crystals missed measurements by more, nearly always falling short, and sometimes had the wrong sign.", "Doping only moves the Fermi level in the static crystal's bands, which is crude at 10²¹ per cm³. Phonon drag and polarons are left out, and whether the crystal can be so doped or so heated isn't calculated.", "The remaining notes are on the crystal's structure and ground state.", "In our tests on thirteen oxides of pentavalent V, the gap in r²SCAN was from 13% narrower than the measured one to 30% wider, and more often wider."], "caution": "Some of these results are doubtful; see the notes after them.", "structure": {"cell": {"a": 5.196, "c": 5.696}, "sites": [["Ba", "1a", 0, 0, 0], ["Ta", "1b", "1/3", "2/3", 0.4582], ["V", "1c", "2/3", "1/3", 0.5405], ["O", "3d", 0.398, 0.0158, 0.3049], ["O", "3d", 0.4083, 0.3977, 0.6917]], "relaxed_in": "r²SCAN", "starting_structure": "a calculated one from the Alexandria database"}, "values": {"net_doping_per_cm3": [1e+18, 1e+19, 1e+20, 1e+21], "seebeck_coefficient_microvolt_per_K": {"300 K": [-787, -589, -391, -196], "600 K": [-854, -655, -457, -259], "900 K": [-887, -688, -490, -291]}, "seebeck_coefficient_with_scattering_by_density_of_states_microvolt_per_K": {"300 K": [-706, -508, -311, -126], "600 K": [-810, -612, -414, -218], "900 K": [-862, -663, -465, -268]}, "seebeck_coefficient_by_axis_microvolt_per_K": {"a": {"300 K": [-786, -588, -390, -195], "600 K": [-851, -653, -454, -256], "900 K": [-883, -685, -486, -288]}, "c": {"300 K": [-794, -595, -398, -206], "600 K": [-869, -670, -472, -275], "900 K": [-904, -706, -507, -309]}}, "conductivity_over_relaxation_time_1e18_per_ohm_m_s": {"300 K": [0.0025, 0.025, 0.25, 2.2], "600 K": [0.0012, 0.012, 0.12, 1.1], "900 K": [0.0008, 0.008, 0.079, 0.76]}, "conductivity_over_relaxation_time_by_axis_1e18_per_ohm_m_s": {"a": {"300 K": [0.0032, 0.032, 0.32, 2.8], "600 K": [0.0015, 0.015, 0.15, 1.4], "900 K": [0.00099, 0.0099, 0.098, 0.94]}, "c": {"300 K": [0.0011, 0.011, 0.11, 0.98], "600 K": [0.00058, 0.0058, 0.058, 0.55], "900 K": [0.00042, 0.0042, 0.042, 0.4]}}, "fermi_level_above_the_conduction_band_bottom_eV": {"300 K": [-0.18, -0.12, -0.06, 0.0], "600 K": [-0.43, -0.31, -0.19, -0.07], "900 K": [-0.69, -0.52, -0.34, -0.15]}, "conductivity_mass_in_electron_masses": {"300 K": [11, 11, 11, 13], "600 K": [24, 24, 24, 25], "900 K": [35, 35, 35, 37]}, "seebeck_mass_in_electron_masses": {"300 K": [9.7, 9.7, 9.7, 9.3], "600 K": [8.1, 8.1, 8.1, 7.9], "900 K": [7.0, 7.0, 7.0, 6.8]}, "highest_power_factor_over_relaxation_time_1e10_W_per_m_K2_s": {"300 K": 8.4, "600 K": 7.5, "900 K": 6.5}, "doping_at_that_power_factor_per_cm3": {"300 K": 1e+21, "600 K": 1e+21, "900 K": 1e+21}, "seebeck_coefficient_at_that_power_factor_microvolt_per_K": {"300 K": -196, "600 K": -259, "900 K": -291}, "gap_of_these_bands_eV": 2.89}, "ground_state": {"method": "r²SCAN", "program": "dft", "energy_above_hull_meV_per_atom": 78, "magnetic_order": "none"}, "notes_on_the_results": {"notes": ["The electrons are so heavy that they may hop rather than move in bands, which the calculation assumes.", "The bands have a gap of 2.89 eV, against a gap of 2.91 eV without spin–orbit coupling.", "Within 0.3 eV of their bottom, the conduction bands have minima at a point near k = (0.67, −0.33, 0.15) (2 valleys), at Γ (one valley, 0.02 eV higher), at a point near k = (0.46, −0.26, 0.04) (2 valleys, in one spin–orbit branch, 0.12 eV higher), at a point near k = (0.48, −0.29, 0.01) (2 valleys, in one spin–orbit branch, 0.13 eV higher) and further off at other points. Here k is in the reciprocal axes of the conventional cell. Valleys with a barrier of under 15 meV between them count as one. Where the coupling parts the spins, a valley that is named for a point may lie beside it.", "The highest power factor is sought among the dopings of 10¹⁷ to 10²¹ per cm³ that give the coefficient the carriers' own sign, and leave the Fermi level within 0.5 eV of the gap. At 300, 600 and 900 K it is still rising at one of those limits."]}, "run_times": {"this_property": ["r²SCAN+SOC single point with band energies, 2 runs (9 atoms, 81 k-points): 12 s (bands at 36 k-points) and 13 s (bands at 60 k-points) on 16 vCPUs (Intel Xeon).", "BoltzTraP2, band interpolation and Boltzmann transport (9 atoms, 18 bands, 64 irreducible k-points): 11 s on 4 vCPUs (AMD EPYC).", "BoltzTraP2, band interpolation and search for valleys (9 atoms, 18 bands, 64 irreducible k-points): 3 s on 4 vCPUs (AMD EPYC).", "Together these used 7.6 vCPU-minutes."]}}